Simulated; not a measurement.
{"defect": "W in place of Hf", "place": "2.8 Å into the amorphous HfO₂ from interface 1, monolayer WS₂ under amorphous HfO₂", "stack": "amorphous HfO₂ on monolayer WS₂", "series": ["W on the Hf site of amorphous HfO₂ in a stack of amorphous HfO₂ on monolayer WS₂, by its depth at interface 1, monolayer WS₂ under amorphous HfO₂"], "model": "The clean cell has 198 atoms and is 12.7 × 11.0 Å in the plane. It repeats 6 Å of monolayer WS₂ and 13 Å of amorphous HfO₂, with no vacuum. The periodic stack alternates unstrained monolayer WS₂ with amorphous HfO₂, whose outermost O atoms are 11 Å apart, across van der Waals gaps. One S atom has a weak bond of 2.9 Å to an exposed Hf. The oxide's faces have 2.9 hydroxyl groups per nm². The oxide was melted and quenched alone, between flat walls, on the learned potential NEP89, and then annealed on the learned potential PET-MAD, while a restraint kept the film from polarising along the normal. This one was chosen from 8 that r²SCAN+rVV10 relaxed, by their energies, gaps, built-in fields and odd coordinations. It was made with Mo, of which W then replaced all. r²SCAN+rVV10 aged it by keeping whichever of 294 local disturbances lowered it without ordering the glass further, and relaxed its atoms and its period. It is one model of many possible local structures.", "method": "Plane-wave PAW DFT in our DFT code, with waves that fade out about a cutoff of 510 eV and end at 561, the one k-point (¼, ¼, ¼) and 0.01 eV of Gaussian smearing. The meta-GGA r²SCAN and the screened hybrid HSE06 each relaxed all the atoms, at a fixed lattice. In this stack r²SCAN has rVV10 and HSE06 has D3(BJ), and the others have no dispersion. In the model that corrects for periodic images, the sheet has its bulk crystal's permittivities over one layer's spacing, and a further 0.6 Å of vacuum, with smoothed edges, parts it from the insulator on each side. That width was fitted to the far atoms' potentials in 58 charged states of such stacks with glasses, and in five with h-BN. The learned potential PET-MAD, which knows no charge, relaxed 46 starts near this site and proposed 13 forms. Rough neutral single points, and then the relaxed states' orbitals, suggested which charges could be stable with the Fermi level between about -1.3 and 3.7 eV on HSE06's scale below. No charge past ±4 was tried, nor past ±2 in a cell that differs from the clean one only by an O atom or an added H. r²SCAN relaxed the likeliest forms, and some that were built by rule, with the charge +2, +1, 0 or −1. In each charge that it held, it also relaxed any new form among the lowest two that another learned potential found from those forms and 32 or more distortions. That search had two rounds, whose starts and forms are counted together, repeats included. The second had more and other distortions, and handed up to twice as many forms to r²SCAN. HSE06 relaxed the lowest of them and further starts, with the charge +2, +1, 0 or −1. Each charge's lowest state was then solved again, in every functional, with a free spin and a search for lower electronic states. A charge counts only if it stays at the defect. Its periodic images are removed by this study's own solution of Komsa and Pasquarello's model, with a Gaussian charge and a fitted dipole between layers of calculated permittivity, lined up at the far atoms. As a check, HSE06 relaxed each state again in a cell of twice the area, without that search. A layer's band edges are calculated apart, in the same functional on a k-mesh, and lined up by the potential at its inner atoms. They are the bulk material's, and lack a thin layer's confinement, though a monolayer's are those of the lone sheet. A crystal's have r²SCAN's shift from spin–orbit coupling, which nothing else has, and a glass's lie in the tails of its bands. No energy has vibrations or temperature.", "known_errors": "Against 10 measured levels of dangling bonds at Si and SiC under SiO₂, HSE06 was 0.58 eV off on average (28% of the gap). That failed our check, as it did no better between like cases than predicting no change. On Si its +1/0 levels were on average 0.31 eV too low (28%), and its 0/−1 levels 0.13 eV too high (12%). On SiC those of a C adatom over a second-layer C, which may not be the measured centre, were 2.01 eV too high (62%). Against 46 measured levels of main-group defects in bulk crystals, placed in the middle of such stacks' channels, HSE06 gave a value for 43, and was 0.13 eV off on average (7% of the gap). That missed our marks, but beat predicting no change between like cases. Against 24 measured levels of transition metals placed likewise, HSE06 was 0.18 eV off on average (13% of the gap). That passed our check. Against 9 measured levels in insulators, which are less surely assigned, HSE06 gave a value for 7, and was 0.54 eV off on average (8% of the insulator's calculated gap), mostly too low. That missed our marks, but beat predicting no change between like cases. Against 36 measured valence offsets at insulators, HSE06 was 0.73 eV off on average (36% of their size), mostly too low. That missed our marks, but beat predicting no change between like cases. HSE06's isotropic hyperfine couplings were a median of 22% from 9 measured ones. That missed our marks, but beat predicting no change between like cases. A 4×4 k-mesh moved r²SCAN's formation energies of seven defects by up to 0.03 eV (about 1%) in a stack on Si that is 12 Å wide, and a Si vacancy's by 0.18 eV (about 5%) in one of 11 Å. The search for forms had one round unless the method says two, and it can miss a lower one, above all in a glass. After one round, a harder search put some charge over 0.1 eV lower in r²SCAN in 18 of 70 random defects, by 0.55 eV on average (19% of those formation energies) and up to 1.3. After two, a third round did so in 8 of 50 others, by 0.47 eV on average (23% of those formation energies) and up to 1.0. A state with fewer than two unpaired electrons had our DFT code's light search for lower electronic states, and its standard one lowered none of 180 such states. In 139 defects, VASP's r²SCAN levels on the same structures differed by 0.02 eV on average (0.8% of the first layer's HSE06 gap).", "notes": ["In HSE06's charge +2, +1 and 0 the atoms that have moved or rebonded reach nearly or right across the cell, so that form may need its own periodic images. ", "The defect may have further levels in its own layer's wider gap, since a charge whose orbital lies in the bands of monolayer WS₂ can't be kept on it here.", "At a level outside the gap of monolayer WS₂, one of the two charges would in time give its carrier to those bands. It stays at the defect here, since this thin cell's gap is wider or its own atoms hold it."], "conventions": "Edges, levels and orbitals count from each functional's own valence edge of monolayer WS₂, where that layer comes nearest to the defect. A formation energy has the Fermi level there, and exchanges atoms with bcc W and hcp Hf. A solid element has its r²SCAN structure, a dense k-mesh, and no spin unless it's Cr, Mn, Fe, Co or Ni. A hybrid's energy for a metal is a doubtful zero, as the program often warned there of an unstable state, and its search lowered Co and Ni by 0.1 to 0.3 eV an atom. Atoms keep their numbers in the clean stack. The near atoms' places count from the defect's centre, with z across the layers. Each is at its periodic image nearest that, so a bond may cross the cell's edge. An IAO charge is an atom's charge in our DFT code's intrinsic atomic orbitals. A distortion leaves out any shift of the whole sheet against the film.", "the_site_in_the_clean_stack_in_HSE06": {"atoms": [{"atom": "Hf63", "bonds_angstrom": ["O 1.925", "O 2.057", "O 2.127", "O 2.130", "O 2.161", "O 2.259"], "iao_charge": 1.53}]}, "band_edges_eV": {"HSE06": {"monolayer WS₂": {"valence": 0.0, "conduction": 2.07}, "amorphous HfO₂": {"valence": -1.28, "conduction": 4.28}}, "HISS": {"monolayer WS₂": {"valence": 0.0, "conduction": 2.15}, "amorphous HfO₂": {"valence": -1.73, "conduction": 4.63}}, "TASK": {"monolayer WS₂": {"valence": 0.0, "conduction": 1.78}, "amorphous HfO₂": {"valence": -0.73, "conduction": 4.58}}, "r²SCAN": {"monolayer WS₂": {"valence": 0.0, "conduction": 1.71}, "amorphous HfO₂": {"valence": -0.8, "conduction": 3.61}}}, "lowest held charges as the Fermi level rises through the gap of monolayer WS₂": {"HSE06": ["+2", "+1"], "HISS": ["+2", "+1"], "TASK": ["+2"], "r²SCAN": ["+2"]}, "charge_transition_levels": [{"charges": "+2/+1", "eV": {"HSE06": 1.96, "HISS": 1.86, "TASK": 2.24, "r²SCAN": 1.84}, "against monolayer WS₂": {"in the gap": ["HSE06", "HISS"], "over the conduction edge": ["TASK", "r²SCAN"]}, "in_HSE06": {"both_charges_can_be_the_lowest": true, "mass_weighted_distortion_angstrom_root_u": 3.6, "from the edges of monolayer WS₂, eV": {"over_valence": 1.96, "under_conduction": 0.1}, "from the edges of amorphous HfO₂, eV": {"over_valence": 3.24, "under_conduction": 2.31}, "at the fixed atoms of charge +1": {"vertical_level_eV": 0.83, "relaxation_energy_eV": 1.13}}}, {"charges": "+1/0", "eV": {"HSE06": 2.95, "HISS": 3.17, "TASK": 3.1}, "against monolayer WS₂": {"over the conduction edge": ["HSE06", "HISS", "TASK"]}, "in_HSE06": {"both_charges_can_be_the_lowest": true, "mass_weighted_distortion_angstrom_root_u": 7.0, "note": "The two charges differ in their bonds, so the distortion and any relaxation energy include that rebonding, which may have a barrier.", "from the edges of monolayer WS₂, eV": {"over_valence": 2.95, "under_conduction": -0.89}, "from the edges of amorphous HfO₂, eV": {"over_valence": 4.23, "under_conduction": 1.32}, "at the fixed atoms of charge 0": {"vertical_level_eV": 1.56, "relaxation_energy_eV": 1.4}}}], "U = E(q+1) + E(q−1) − 2E(q), in eV, by q": {"+1": {"HSE06": 0.99, "HISS": 1.31, "TASK": 0.86}}, "charge_states": [{"charge": "+2", "formation_energy_eV": {"HSE06": 1.84, "HISS": 1.66, "r²SCAN": 1.99}, "in_HSE06": {"net_spin_moment_mu_B": 0, "atoms": [{"atom": "W199", "bonds_angstrom": {"O138": 1.763, "O178": 1.769, "O141": 1.89, "O98": 1.91, "O116": 2.015, "O168": 2.54}, "iao_charge": 2.01}, {"atom": "Hf50", "bonds_angstrom": {"O106": 2.038, "O152": 2.045, "O118": 2.047, "O179": 2.09, "O107": 2.139, "O134": 2.176, "O115": 2.636}, "iao_charge": 1.5, "iao_charge_in_the_clean_stack": 1.5}, {"atom": "O151", "bonds_angstrom": {"Hf85": 1.983, "Hf71": 2.046, "Hf65": 2.2}, "bond_angles_degrees": [99.4, 115.8, 144.7], "iao_charge": -0.71, "iao_charge_in_the_clean_stack": -0.74}, {"atom": "Hf69", "bonds_angstrom": {"O190": 1.993, "O160": 2.043, "O129": 2.048, "O124": 2.08, "O95": 2.212, "O166": 2.245}, "iao_charge": 1.55, "iao_charge_in_the_clean_stack": 1.56}, {"atom": "O178", "bonds_angstrom": {"W199": 1.769, "Hf73": 2.16}, "bond_angles_degrees": [127.6], "iao_charge": -0.64, "iao_charge_in_the_clean_stack": -0.74}, {"atom": "Hf73", "bonds_angstrom": {"O105": 1.947, "O124": 2.02, "O170": 2.036, "O157": 2.05, "O178": 2.16}, "iao_charge": 1.58, "iao_charge_in_the_clean_stack": 1.51}, {"atom": "O141", "bonds_angstrom": {"W199": 1.89, "Hf58": 2.141, "Hf79": 2.16}, "bond_angles_degrees": [101.8, 105.7, 142.3], "iao_charge": -0.75, "iao_charge_in_the_clean_stack": -0.82}, {"atom": "Hf74", "bonds_angstrom": {"O139": 1.926, "O99": 1.965, "O144": 1.979, "O162": 2.067, "O98": 2.277}, "iao_charge": 1.55, "iao_charge_in_the_clean_stack": 1.53}], "new_bonds_angstrom": {"Hf50–O115": 2.64, "Hf52–O143": 2.12, "Hf58–O159": 2.22, "Hf69–O95": 2.21, "Hf75–O99": 2.37, "Hf75–O132": 2.6, "Hf77–O160": 2.09, "Hf89–O166": 2.81, "Hf92–O145": 2.43, "O98–W199": 1.91, "O116–W199": 2.02, "O138–W199": 1.76, "O141–W199": 1.89, "O168–W199": 2.54, "O178–W199": 1.77}, "broken_bonds_angstrom": {"Hf50–O151": 3.16, "Hf69–O178": 3.26, "Hf73–O141": 3.09, "Hf74–O143": 3.39, "Hf75–O95": 3.26, "Hf89–O161": 3.11}, "largest_move_of_a_host_atom_angstrom": {"within 5 Å": 1.06, "beyond": 0.95}, "localised_orbitals": [{"eV": 2.8, "spin": "both", "filling": 0.0, "share_on_the_near_atoms": 0.48, "largest_shares": {"W199": 0.28, "O178": 0.07, "O98": 0.05}}], "included_correction_for_periodic_images_eV": 0.18, "near_atoms_angstrom": {"W199": [-0.04, 0.03, -0.11], "O141": [1.63, -0.19, 0.75], "O138": [0.12, -1.27, -1.29], "O178": [0.59, 1.5, -0.86], "O116": [-0.51, 0.39, 1.82], "O98": [-1.94, 0.22, -0.26], "O168": [-0.1, -2.16, 1.18], "Hf58": [1.05, -1.12, 2.59], "Hf77": [-0.19, -3.3, -0.6], "Hf73": [2.3, 2.66, -0.24], "O139": [-2.25, -2.6, -0.92], "Hf92": [-2.67, 0.46, 2.32], "O190": [-1.51, 3.01, -1.43], "Hf86": [0.38, 2.39, 2.83], "O121": [3.18, -1.38, -1.39], "H194": [2.62, -2.15, -1.58], "O129": [-0.54, 3.46, 1.35], "Hf79": [3.66, -0.81, 0.4], "Hf89": [-3.08, 2.14, -0.79], "Hf74": [-3.61, -1.29, -0.57], "O118": [1.56, 0.79, 3.46], "O105": [2.09, 2.82, 1.69], "O170": [3.75, 1.23, -0.34], "O144": [-3.79, -1.01, 1.38], "O162": [-3.93, 0.38, -1.75], "Hf69": [-0.62, 4.48, -0.42], "O107": [0.17, -1.16, 4.47], "O124": [1.41, 4.36, -0.87], "O95": [-0.22, -4.74, 0.86], "O160": [-1.36, -4.85, -1.37], "O166": [-2.71, 4.66, 0.38], "O157": [3.77, 4.02, 0.2], "Hf50": [1.53, 0.19, 5.42], "O99": [-4.89, -2.77, -0.43], "Hf65": [-1.8, -1.65, 5.16], "O179": [2.44, -1.68, 5.28], "O106": [-0.06, 1.35, 5.94], "Hf71": [1.03, -3.16, 5.59], "O134": [3.66, 0.61, 5.44], "O151": [-0.29, -2.06, 6.7], "O115": [2.14, 2.47, 6.6], "O152": [1.64, 0.07, 7.46], "Hf85": [0.19, -1.81, 8.61]}}, "higher_forms_without_the_electronic_search": {"r²SCAN": [{"eV_higher": 0.32, "net_spin_moment_mu_B": 0, "new_bonds_angstrom": {"Hf58–O159": 2.51, "O98–W199": 2.02, "O116–W199": 1.96, "O138–W199": 1.75, "O141–W199": 2.07, "O178–W199": 1.95, "O190–W199": 1.98}}]}}, {"charge": "+1", "formation_energy_eV": {"HSE06": 3.8, "HISS": 3.52, "r²SCAN": 3.82}, "in_HSE06": {"net_spin_moment_mu_B": 1, "atoms": [{"atom": "W199", "bonds_angstrom": {"O138": 1.77, "O178": 1.873, "O141": 1.951, "O116": 2.028, "O98": 2.045, "O168": 2.409}, "iao_charge": 1.79}, {"atom": "Hf50", "bonds_angstrom": {"O118": 2.034, "O106": 2.038, "O152": 2.052, "O179": 2.085, "O107": 2.129, "O134": 2.186, "O115": 2.654}, "iao_charge": 1.49, "iao_charge_in_the_clean_stack": 1.5}, {"atom": "O151", "bonds_angstrom": {"Hf85": 1.979, "Hf71": 2.05, "Hf65": 2.213}, "bond_angles_degrees": [99.1, 116.2, 144.6], "iao_charge": -0.72, "iao_charge_in_the_clean_stack": -0.74}, {"atom": "Hf69", "bonds_angstrom": {"O190": 1.991, "O129": 2.042, "O160": 2.056, "O124": 2.095, "O95": 2.24, "O166": 2.248}, "iao_charge": 1.56, "iao_charge_in_the_clean_stack": 1.56}, {"atom": "O178", "bonds_angstrom": {"W199": 1.873, "Hf73": 2.015}, "bond_angles_degrees": [129.0], "iao_charge": -0.72, "iao_charge_in_the_clean_stack": -0.74}, {"atom": "Hf73", "bonds_angstrom": {"O105": 1.963, "O178": 2.015, "O170": 2.046, "O124": 2.048, "O157": 2.15}, "iao_charge": 1.56, "iao_charge_in_the_clean_stack": 1.51}, {"atom": "O141", "bonds_angstrom": {"W199": 1.951, "Hf79": 2.097, "Hf58": 2.132}, "bond_angles_degrees": [96.1, 106.5, 141.0], "iao_charge": -0.78, "iao_charge_in_the_clean_stack": -0.82}, {"atom": "Hf74", "bonds_angstrom": {"O139": 1.933, "O99": 1.985, "O144": 2.0, "O162": 2.066, "O98": 2.183}, "iao_charge": 1.55, "iao_charge_in_the_clean_stack": 1.53}], "new_bonds_angstrom": {"Hf50–O115": 2.65, "Hf52–O143": 2.13, "Hf58–O159": 2.23, "Hf69–O95": 2.24, "Hf75–O99": 2.36, "Hf75–O132": 2.66, "Hf77–O160": 2.09, "Hf92–O145": 2.46, "O98–W199": 2.05, "O116–W199": 2.03, "O138–W199": 1.77, "O141–W199": 1.95, "O168–W199": 2.41, "O178–W199": 1.87}, "broken_bonds_angstrom": {"Hf50–O151": 3.13, "Hf69–O178": 3.12, "Hf73–O141": 2.93, "Hf74–O143": 3.33, "Hf75–O95": 3.25, "Hf89–O161": 3.09}, "largest_move_of_a_host_atom_angstrom": {"within 5 Å": 1.08, "beyond": 0.92}, "hirshfeld_spins": {"W199": 0.74}, "hyperfine_couplings_MHz": [{"atom": "W199", "isotope": "W-183", "isotropic": -142.6, "principal_values": [-212.2, -111.5, -104.1]}, {"atom": "O178", "isotope": "O-17", "isotropic": -3.0, "principal_values": [-30.2, 9.9, 11.2]}, {"atom": "Hf73", "isotope": "Hf-177", "isotropic": 21.9, "principal_values": [19.8, 20.3, 25.6]}, {"atom": "O98", "isotope": "O-17", "isotropic": -0.9, "principal_values": [-16.0, 6.2, 7.1]}], "localised_orbitals": [{"eV": 1.19, "spin": "up", "filling": 1.0, "share_on_the_near_atoms": 0.95, "largest_shares": {"W199": 0.57, "O178": 0.13}}], "included_correction_for_periodic_images_eV": 0.03, "near_atoms_angstrom": {"W199": [-0.06, -0.05, -0.04], "O178": [0.57, 1.58, -0.7], "O138": [0.11, -1.28, -1.3], "O141": [1.71, -0.13, 0.77], "O116": [-0.5, 0.4, 1.89], "O98": [-2.09, 0.22, -0.12], "O168": [-0.09, -2.14, 1.17], "Hf58": [1.1, -1.09, 2.57], "Hf77": [-0.17, -3.3, -0.62], "Hf73": [2.26, 2.58, -0.22], "Hf92": [-2.67, 0.47, 2.26], "O139": [-2.25, -2.6, -0.95], "Hf86": [0.38, 2.37, 2.81], "O190": [-1.56, 3.04, -1.44], "O121": [3.19, -1.4, -1.41], "Hf79": [3.66, -0.79, 0.37], "H194": [2.64, -2.18, -1.57], "O129": [-0.54, 3.49, 1.37], "Hf89": [-3.08, 2.08, -0.78], "Hf74": [-3.6, -1.29, -0.54], "O118": [1.61, 0.79, 3.47], "O105": [2.1, 2.83, 1.72], "O170": [3.79, 1.24, -0.38], "O144": [-3.86, -1.04, 1.43], "O162": [-3.96, 0.33, -1.78], "Hf69": [-0.6, 4.46, -0.42], "O107": [0.17, -1.15, 4.45], "O124": [1.44, 4.35, -0.85], "O95": [-0.21, -4.72, 0.85], "O160": [-1.33, -4.86, -1.39], "O166": [-2.68, 4.7, 0.4], "O157": [3.8, 4.01, 0.24], "Hf50": [1.52, 0.19, 5.42], "O99": [-4.89, -2.8, -0.42], "Hf65": [-1.81, -1.63, 5.14], "O179": [2.44, -1.68, 5.28], "O106": [-0.07, 1.35, 5.93], "Hf71": [1.03, -3.15, 5.57], "O134": [3.66, 0.61, 5.45], "O151": [-0.28, -2.04, 6.68], "O115": [2.13, 2.48, 6.61], "O152": [1.64, 0.07, 7.46], "Hf85": [0.19, -1.79, 8.59]}}, "higher_forms_without_the_electronic_search": {"HSE06": [{"eV_higher": 0.14, "net_spin_moment_mu_B": 1, "new_bonds_angstrom": {"O98–W199": 1.99, "O116–W199": 1.95, "O138–W199": 1.77, "O178–W199": 1.97, "O190–W199": 1.93}}], "r²SCAN": [{"eV_higher": 0.17, "net_spin_moment_mu_B": 1, "new_bonds_angstrom": {"O98–W199": 2.0, "O116–W199": 1.97, "O138–W199": 1.78, "O178–W199": 1.97, "O190–W199": 1.94}}, {"eV_higher": 0.23, "net_spin_moment_mu_B": 1, "new_bonds_angstrom": {"Hf69–O95": 2.15, "Hf77–O160": 2.31, "Hf92–O145": 2.56, "O98–W199": 1.98, "O116–W199": 2.04, "O138–W199": 1.78, "O178–W199": 2.01, "O190–W199": 1.89}, "broken_bonds_angstrom": {"Hf69–O190": 3.49, "Hf75–O95": 2.92, "Hf92–O174": 3.09}}]}}, {"charge": "0", "formation_energy_eV": {"HSE06": 6.76, "HISS": 6.69}, "in_HSE06": {"net_spin_moment_mu_B": 0, "atoms": [{"atom": "W199", "bonds_angstrom": {"O138": 1.775, "O178": 1.922, "O116": 2.027, "O141": 2.056, "O98": 2.088, "O168": 2.557}, "iao_charge": 1.54}, {"atom": "Hf69", "bonds_angstrom": {"O190": 2.0, "O129": 2.034, "O160": 2.073, "O124": 2.079, "O95": 2.244, "O166": 2.302}, "iao_charge": 1.57, "iao_charge_in_the_clean_stack": 1.56}, {"atom": "O178", "bonds_angstrom": {"W199": 1.922, "Hf73": 1.994}, "bond_angles_degrees": [116.1], "iao_charge": -0.75, "iao_charge_in_the_clean_stack": -0.74}, {"atom": "Hf74", "bonds_angstrom": {"O139": 1.94, "O99": 1.989, "O144": 2.011, "O162": 2.068, "O98": 2.155}, "iao_charge": 1.54, "iao_charge_in_the_clean_stack": 1.53}, {"atom": "O143", "bonds_angstrom": {"Hf67": 2.031, "Hf75": 2.056, "Hf52": 2.191}, "bond_angles_degrees": [102.9, 126.3, 130.6], "iao_charge": -0.77, "iao_charge_in_the_clean_stack": -0.79}, {"atom": "Hf75", "bonds_angstrom": {"O128": 1.957, "O166": 2.039, "O143": 2.056, "O160": 2.133, "O139": 2.145, "O99": 2.413, "O132": 2.769}, "iao_charge": 1.53, "iao_charge_in_the_clean_stack": 1.46}, {"atom": "O95", "bonds_angstrom": {"Hf52": 2.044, "Hf77": 2.055, "Hf69": 2.244}, "bond_angles_degrees": [99.6, 104.2, 145.7], "iao_charge": -0.78, "iao_charge_in_the_clean_stack": -0.81}, {"atom": "Hf89", "bonds_angstrom": {"O190": 1.905, "O127": 1.954, "O148": 2.023, "O98": 2.196, "O162": 2.223}, "iao_charge": 1.57, "iao_charge_in_the_clean_stack": 1.58}], "new_bonds_angstrom": {"Hf52–O143": 2.19, "Hf58–O159": 2.59, "Hf69–O95": 2.24, "Hf75–O99": 2.41, "Hf75–O132": 2.77, "Hf77–O160": 2.1, "Hf92–O145": 2.49, "O98–W199": 2.09, "O116–W199": 2.03, "O138–W199": 1.78, "O141–W199": 2.06, "O168–W199": 2.56, "O178–W199": 1.92}, "broken_bonds_angstrom": {"Hf69–O178": 2.93, "Hf74–O143": 3.26, "Hf75–O95": 3.21, "Hf89–O161": 3.08}, "largest_move_of_a_host_atom_angstrom": {"within 5 Å": 1.1, "beyond": 0.87}, "localised_orbitals": [{"eV": 1.82, "spin": "both", "filling": 1.0, "share_on_the_near_atoms": 0.93, "largest_shares": {"W199": 0.51, "Hf58": 0.1, "O178": 0.09}}], "included_correction_for_periodic_images_eV": -0.01, "near_atoms_angstrom": {"W199": [0.0, 0.0, 0.0], "O138": [0.26, -1.31, -1.17], "O178": [0.54, 1.69, -0.75], "O116": [-0.52, 0.5, 1.89], "O141": [1.88, 0.33, 0.76], "O98": [-2.08, 0.2, -0.09], "O168": [-0.14, -2.23, 1.24], "Hf58": [1.07, -0.92, 2.37], "Hf73": [2.28, 2.42, -0.11], "Hf77": [-0.11, -3.33, -0.58], "Hf92": [-2.67, 0.49, 2.24], "O139": [-2.17, -2.62, -0.99], "O190": [-1.58, 3.06, -1.45], "O121": [3.17, -1.42, -1.4], "Hf89": [-3.05, 2.05, -0.78], "Hf86": [0.39, 2.42, 2.88], "H194": [2.65, -2.24, -1.51], "O129": [-0.53, 3.48, 1.4], "Hf74": [-3.53, -1.32, -0.52], "O148": [-3.15, 2.18, 1.24], "O144": [-3.84, -1.05, 1.44], "O162": [-3.94, 0.27, -1.78], "Hf69": [-0.52, 4.4, -0.42], "O124": [1.52, 4.27, -0.79], "Hf52": [-0.76, -3.77, 2.56], "O143": [-2.64, -3.76, 1.45], "O95": [-0.18, -4.78, 0.87], "O160": [-1.24, -4.9, -1.39], "O166": [-2.65, 4.7, 0.39], "Hf75": [-3.1, -4.47, -0.43], "O99": [-4.85, -2.81, -0.42], "O127": [-4.47, 2.95, -1.76], "Hf67": [-3.96, -3.0, 2.79], "O132": [-5.04, -4.57, 1.54], "O128": [-4.45, -5.11, -1.69]}}}], "to_add_to_HSE06's_formation_energies_eV": {"with W from monolayer WS₂ that is in equilibrium with the element S": 2.72, "with Hf from amorphous HfO₂ that is in equilibrium with the element O": -10.51}, "charges_tried_and_not_held": {"HSE06": {"−1": "an electron lay in the stack's own empty states, wholly or in part"}, "r²SCAN": {"0": "an electron lay in the stack's own empty states, wholly or in part", "−1": "an electron lay in the stack's own empty states, wholly or in part"}}, "agreement_of_the_functionals": {"formation_energies_of_one_sign": "3 of 3"}, "run_times": ["r²SCAN relaxation in our DFT code (198 atoms): 143 s on 16 vCPUs (AMD EPYC).", "search of the defect's forms with the learned potential PET-MAD, 2 runs (198 atoms): 239 to 246 s each on 16 vCPUs (AMD EPYC).", "r²SCAN single point with a search for lower states in our DFT code (198 atoms): 217 s on 16 vCPUs (AMD EPYC).", "r²SCAN rough single points on the proposed forms in our DFT code, 4 runs (198 atoms): 118 to 269 s each on 16 vCPUs (AMD EPYC 9755).", "r²SCAN relaxation in our DFT code, 20 runs (198 atoms): 16 to 45 s each on one H100.", "relaxations with a learned potential, and not DFT, 6 runs (198 atoms): 8 to 15 s each on one shared H100.", "r²SCAN single point with a search for lower states in our DFT code, 5 runs (198 atoms): 17 to 42 s each on one H100.", "HSE06 relaxation in our DFT code (198 atoms): 1,190 s on 16 vCPUs (AMD EPYC).", "HSE06 single point with a search for lower states in our DFT code (198 atoms): 57 s on one H200.", "HSE06 relaxation in our DFT code, 8 runs (198 to 396 atoms): 39 to 221 s each on one H100.", "HSE06 single point with a search for lower states in our DFT code, 5 runs (198 atoms): 51 to 78 s each on one H100.", "HISS single point with a search for lower states in our DFT code, 4 runs (198 atoms): 75 to 141 s each on one H100.", "TASK single point with a search for lower states in our DFT code, 3 runs (198 atoms): 26 to 60 s each on one H100.", "TASK single point with a search for lower states in our DFT code (198 atoms): 602 s on 16 vCPUs (AMD EPYC).", "HSE06 relaxation in our DFT code (396 atoms): 54 s on one H200."]}